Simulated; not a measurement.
{"conductor": "Ta (bcc)", "space_group": "Im-3m (229)", "shape": "a free-standing wire along [111]", "atoms_in_the_bare_cut's_repeat": "Ta7", "nominal_diameter_nm_at_r²SCAN's_lattice": 0.75, "series": ["The wires of Ta (bcc) along [111]", "Conductors' bare wires of about 0.8 nm in diameter"], "about": "The ballistic conductance counts the channels that are open along the current, with the atoms at rest. It's the most that this perfect periodic structure could pass, with ideal contacts, and isn't a resistivity: a real line conducts far less once it's longer than a mean free path, and roughness can scatter its surface's states most.", "method": "Plane-wave PAW DFT in VASP, in r²SCAN, PBEsol, RPBE and PBEsol+SOC, at 450 eV, with the datasets Ta_pv, about 11 Å of vacuum and no dipole correction. The structure is r²SCAN's, and in PBEsol and RPBE it's scaled evenly to that method's own bulk volume, without being relaxed again. PBEsol+SOC adds spin–orbit coupling to PBEsol's converged potential, without further self-consistency. The self-consistent run, which gives the work function, has a Gaussian smearing of 0.06 eV, and k-points that span 60 Å or more. In its fixed potential we took the bands and their slopes at 85 k-points in r²SCAN, on a mesh that is 4 times as fine near the Fermi level. Our own script then continued each level linearly across its cell of that mesh, found the chemical potential at 300 K, and averaged the number of open channels over the electrons' energies. The bulk's values are calculated likewise, along the same direction. The nominal diameter and cross-section are those of a cylinder that holds the conductor's atoms at the bulk's mean volume for an atom. The excess energy is at 0 K, over as much of the bulk crystal as its atoms make. 1 fΩ m² is 10⁻¹⁵ Ω m², and one quantum is 77.5 µS.", "structure_found_by": "Of the round cuts of about this diameter through the crystal, we took the one that breaks the fewest bonds for its girth, by a count of bonds and not by DFT. It keeps r²SCAN's bulk lattice along its axis, in the shortest repeat. PBEsol relaxed all its atoms, both as cut and from a shaken start with no symmetry. The shaken one ended no lower, to within 4 meV, so r²SCAN then relaxed the other. Longer repeats and other packings weren't searched, so it needn't be the lowest form, and a real wire might reconstruct or break up. r²SCAN's relaxation has 0.1 eV of smearing, and k-points that span 40 Å or more. With those it also tried a start with parallel moments and one with mixed signs. The cell is 0.129 eV lower with moments, so it was relaxed again with them, and the other methods start from those. Each method's final run also started from larger moments, whose state is taken, with no further relaxation, if it's over 3 meV lower. r²SCAN was also searched again with its final run's settings, from parallel and mixed moments, and the lowest settled state is taken if it's over 3 meV lower, in that method alone and with no further relaxation. Another magnetic order may be lower still.", "tests": "Our sums gave free electrons' exact conductance within 1% in one, two and three dimensions, but they can miscount at a node or a small gap, usually upwards, unless the mesh there is very fine. Several metals' bulk conductances are within about 1% of those that a second code, our DFT code, gave by another method, and CoSi's and CuAl2's within 3%. A finer mesh moved most tested bulks' by at most about 1%. In six wires, of Cu, Ru, Mo, NiAl, CoSi and NbAs, a cutoff of 600 eV, 5 Å more vacuum or denser k-points in the self-consistent run moved r²SCAN's conductance by at most 1.3%, its excess energy by 0.2% and its work function by 0.09 eV (2%). Two other settings matter more. ", "lab_check": "The conductance hasn't been checked against measurements. The work functions missed our check, on 24 clean faces of ten elements, in films of 1.5 nm or more, against Derry, Kern and Worth's recommended values (as arXiv:1902.07811 quotes them). On average r²SCAN's were 0.28 eV (5.9%) off, PBEsol's 0.20 eV (4.2%) and RPBE's 0.41 eV (8.7%), mostly too low, where our mark was 5%. Their changes between faces were 38 to 43% off, against a mark of 35%, though about 89% had the right sign.", "doubts": ["Some of these results are doubtful; see the notes after them."], "results": {"r²SCAN": {"ballistic_conductance_along": {"[111]": {"in_quanta_of_2e2_over_h": 5.61, "per_area_of_the_cross_section_per_fOhm_m2": 0.983, "the_bulk's_per_fOhm_m2": 1.71, "over_the_bulk's": 0.576, "quanta_with_the_chemical_potential_shifted_by_eV": {"-0.2": 4.85, "-0.1": 5.92, "+0.1": 5.3, "+0.2": 6.34}, "percent_in_the_up_spin": 50, "conductivity_over_the_bulk's_if_all_states_had_one_lifetime": 0.477}}, "density_of_states_at_the_chemical_potential_per_eV_and_atom_of_the_conductor": 1.0, "the_bulk's_density_of_states": 1.22, "work_function_eV": 3.78, "excess_energy_eV_per_atom": 1.661, "excess_energy_per_nominal_surface_J_m2": 2.76, "moments_in_the_atoms'_spheres_muB": {"least": -0.3, "most": 0.3, "sum": 0.0}}, "PBEsol": {"lengths_scaled_by": 0.992, "ballistic_conductance_along": {"[111]": {"in_quanta_of_2e2_over_h": 8.89, "per_area_of_the_cross_section_per_fOhm_m2": 1.58, "the_bulk's_per_fOhm_m2": 1.8, "over_the_bulk's": 0.879, "quanta_with_the_chemical_potential_shifted_by_eV": {"-0.2": 4.13, "-0.1": 6.61, "+0.1": 9.12, "+0.2": 11.3}, "conductivity_over_the_bulk's_if_all_states_had_one_lifetime": 0.698}}, "density_of_states_at_the_chemical_potential_per_eV_and_atom_of_the_conductor": 1.52, "the_bulk's_density_of_states": 1.26, "work_function_eV": 3.86, "excess_energy_eV_per_atom": 1.686, "excess_energy_per_nominal_surface_J_m2": 2.84, "moments_in_the_atoms'_spheres_muB": "none"}, "RPBE": {"lengths_scaled_by": 1.0092, "ballistic_conductance_along": {"[111]": {"in_quanta_of_2e2_over_h": 8.8, "per_area_of_the_cross_section_per_fOhm_m2": 1.51, "the_bulk's_per_fOhm_m2": 1.69, "over_the_bulk's": 0.896, "quanta_with_the_chemical_potential_shifted_by_eV": {"-0.2": 4.12, "-0.1": 6.34, "+0.1": 9.01, "+0.2": 10.9}, "conductivity_over_the_bulk's_if_all_states_had_one_lifetime": 0.692}}, "density_of_states_at_the_chemical_potential_per_eV_and_atom_of_the_conductor": 1.69, "the_bulk's_density_of_states": 1.33, "work_function_eV": 3.64, "excess_energy_eV_per_atom": 1.479, "excess_energy_per_nominal_surface_J_m2": 2.41, "moments_in_the_atoms'_spheres_muB": "none"}, "PBEsol+SOC": {"lengths_scaled_by": 0.992, "ballistic_conductance_along": {"[111]": {"in_quanta_of_2e2_over_h": 8.73, "per_area_of_the_cross_section_per_fOhm_m2": 1.55, "the_bulk's_per_fOhm_m2": 1.81, "over_the_bulk's": 0.856, "quanta_with_the_chemical_potential_shifted_by_eV": {"-0.2": 4.12, "-0.1": 6.35, "+0.1": 7.67, "+0.2": 9.38}, "conductivity_over_the_bulk's_if_all_states_had_one_lifetime": 0.515}}, "density_of_states_at_the_chemical_potential_per_eV_and_atom_of_the_conductor": 1.69, "the_bulk's_density_of_states": 1.3}}, "agreement_on_the_conductance_per_area": {"[111]": {"range_across_methods_as_percent_of_their_mean": 43, "it_is": "below the bulk's in every method"}}, "inside_the_wire": {"about": "In r²SCAN. The shares of the conductance along [111] weigh each state by its projections on the atoms' spheres, which favour d orbitals.", "a_bond_joins_atoms_of_the_ideal_cut_within_A": 3.44, "percent_of_the_bulk's_bonds_lost": 37, "mean_change_in_a_bond's_length_percent": -3.9, "widest_distance_across_between_nuclei_A": 5.1, "percent_of_atoms_that_lost_a_bond": 86, "percent_of_the_conductance_on_those": 96}, "structure_in_r²SCAN": {"repeat_A": [[2.8655, 0.0, 0.0]], "currents'_directions": {"[111]": [1.0, 0.0, 0.0]}, "atoms_A": [["Ta", 0.0, 4.094, 7.098], ["Ta", 1.979, 5.361, 9.292], ["Ta", 0.886, 6.627, 7.098], ["Ta", 1.945, 1.571, 7.098], ["Ta", 0.92, 2.832, 4.913], ["Ta", 0.897, 2.844, 9.293], ["Ta", 1.968, 5.37, 4.918]], "their_moments_muB": [0.0, 0.28, -0.28, -0.23, 0.23, -0.23, 0.23]}, "notes_on_the_results": {"doubts": ["It has moments in r²SCAN, unlike the bulk in these runs. r²SCAN tends to overestimate a metal's moments, so they may be too large or spurious.", "The methods differ by over half on the largest moment, which is part of their spread."]}, "run_times": ["r²SCAN relaxation of a bulk crystal, in VASP, 2 runs (1 atoms): 11 to 31 s each on 16 vCPUs (AMD EPYC, Intel Xeon).", "r²SCAN bands of a bulk crystal, in VASP (1 atoms): 319 s on 16 vCPUs (Intel Xeon).", "PBEsol relaxation of a bulk crystal, in VASP, 2 runs (1 atoms): 5 to 12 s each on 16 vCPUs (AMD EPYC, Intel Xeon).", "PBEsol bands of a bulk crystal, in VASP (1 atoms): 77 s on 16 vCPUs (AMD EPYC).", "RPBE relaxation of a bulk crystal, in VASP, 2 runs (1 atoms): 8 to 14 s each on 16 vCPUs (AMD EPYC).", "RPBE bands of a bulk crystal, in VASP (1 atoms): 88 s on 16 vCPUs (AMD EPYC).", "PBEsol bands with spin–orbit coupling of a bulk crystal, in VASP (1 atoms): 309 s on 16 vCPUs (Intel Xeon).", "PBEsol relaxation of a wire, in VASP, 2 runs (7 atoms): 39 to 94 s each on 16 vCPUs (AMD EPYC).", "r²SCAN relaxation of a wire, in VASP, 2 runs (7 atoms): 132 to 417 s each on 16 vCPUs (AMD EPYC, Intel Xeon).", "r²SCAN single point of a wire, in VASP, 5 runs (7 atoms): 175 to 602 s each on 16 vCPUs (AMD EPYC, Intel Xeon).", "r²SCAN bands of a wire, in VASP (7 atoms): 1,673 s on 16 vCPUs (AMD EPYC).", "r²SCAN single point of a bulk crystal, in VASP (1 atoms): 55 s on 16 vCPUs (AMD EPYC).", "PBEsol bands of a wire, in VASP (7 atoms): 471 s on 16 vCPUs (Intel Xeon).", "PBEsol single point of a wire, in VASP (7 atoms): 102 s on 16 vCPUs (Intel Xeon).", "PBEsol single point of a bulk crystal, in VASP (1 atoms): 21 s on 16 vCPUs (AMD EPYC).", "RPBE bands of a wire, in VASP (7 atoms): 682 s on 16 vCPUs (AMD EPYC).", "RPBE single point of a wire, in VASP (7 atoms): 110 s on 16 vCPUs (AMD EPYC).", "RPBE single point of a bulk crystal, in VASP (1 atoms): 16 s on 16 vCPUs (AMD EPYC).", "PBEsol bands with spin–orbit coupling of a wire, in VASP (7 atoms): 828 s on 16 vCPUs (Intel Xeon)."]}